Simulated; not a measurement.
{"material": "amorphous Hf₇₅Al₂₅ oxide", "nominal_atomic_percent": {"Al": 8.7, "Hf": 26.09, "O": 65.22}, "how_its_cells_were_made": "The learned potential PET-MAD-S 1.6 cooled 6 melts of about 100 atoms (starting temperature 4100 to 4500 K) at 90 to 99 K/ps, with its pressure corrected to DFT's, to 45% of their starting temperature, and then to 300 K in a few ps. VASP, in r²SCAN+rVV10 without spin, then relaxed each glass's atoms and volume at 0 K. Springs kept the hot anions from pairing. So fast a quench leaves more disorder than a real glass has, and the composition may really crystallise or unmix.", "cell": "Number 2 of 6. One cell's values scatter about the glass's.", "atoms_in_the_cell": {"Al": 10, "Hf": 26, "O": 67}, "structure": {"method": "A learned potential's quench, last relaxed in r²SCAN+rVV10 by our DFT code.", "cubic_cell_side_angstrom": 10.776, "positions_angstrom": {"Al": [[2.39, 1.69, 8.42], [6.91, 10.67, 2.46], [6.89, 2.97, 2.76], [6.97, 0.87, 0.01], [1.55, 8.24, 2.12], [2.15, 10.71, 3.03], [5.13, 8.9, 6.51], [8.6, 6.63, 9.05], [10.37, 9.48, 8.19], [0.74, 2.77, 2.63]], "Hf": [[9.87, 10.19, 3.99], [1.81, 9.17, 5.5], [9.16, 5.08, 3.5], [4.51, 4.24, 5.1], [7.23, 6.31, 1.01], [10.34, 7.03, 6.47], [5.2, 0.54, 8.08], [5.27, 3.3, 9.89], [6.82, 8.81, 9.63], [7.64, 2.4, 5.59], [0.18, 1.87, 5.56], [2.33, 9.14, 9.48], [4.76, 8.61, 1.68], [1.54, 5.28, 4.16], [9.2, 3.79, 0.25], [10.6, 4.15, 8.03], [7.54, 7.85, 4.04], [6.72, 6.01, 6.64], [10.65, 0.46, 0.46], [3.96, 4.69, 1.88], [8.5, 1.47, 8.53], [1.08, 5.74, 0.71], [4.61, 0.8, 4.36], [3.38, 1.01, 0.56], [4.23, 6.26, 10.06], [2.82, 6.46, 6.88]], "O": [[9.85, 10.4, 2.01], [1.94, 4.06, 2.27], [10.52, 2.36, 1.24], [1.36, 7.78, 0.37], [2.96, 10.73, 8.24], [0.48, 10.69, 5.7], [1.89, 1.59, 10.11], [5.67, 7.59, 10.74], [5.55, 5.0, 0.5], [9.2, 1.16, 4.85], [8.16, 3.46, 3.95], [9.42, 8.0, 8.18], [9.5, 8.39, 5.09], [6.52, 1.55, 4.13], [9.07, 5.57, 7.55], [0.93, 8.63, 7.33], [6.65, 9.93, 0.77], [4.74, 5.96, 6.33], [1.54, 7.1, 5.36], [9.53, 0.11, 7.68], [8.26, 7.7, 10.54], [6.97, 7.07, 8.35], [5.38, 10.05, 3.06], [0.91, 9.25, 3.54], [7.01, 10.77, 9.05], [3.56, 5.46, 3.73], [7.04, 1.51, 1.71], [3.51, 1.1, 2.57], [4.92, 4.94, 8.77], [3.06, 8.96, 2.6], [8.57, 6.78, 2.55], [7.73, 4.3, 1.73], [9.39, 2.88, 6.73], [2.56, 4.68, 5.85], [5.17, 1.06, 10.24], [5.36, 3.81, 3.16], [6.43, 4.05, 6.0], [3.95, 2.4, 5.29], [2.74, 5.04, 10.67], [6.17, 7.4, 2.58], [5.29, 9.18, 8.26], [2.93, 10.54, 4.68], [3.06, 7.35, 8.8], [8.14, 5.29, 10.17], [0.94, 1.25, 3.57], [1.15, 6.62, 2.64], [7.84, 6.04, 4.96], [4.08, 2.94, 0.7], [6.39, 7.95, 5.75], [3.73, 9.64, 0.03], [7.91, 9.77, 3.57], [0.94, 5.8, 7.56], [3.8, 6.73, 1.36], [10.38, 5.7, 4.96], [1.16, 2.52, 7.37], [4.08, 2.32, 8.37], [3.51, 8.33, 6.27], [9.8, 2.82, 9.32], [7.19, 2.64, 10.02], [1.66, 10.69, 1.3], [5.2, 10.62, 6.12], [10.24, 4.83, 1.73], [10.7, 5.01, 9.97], [6.81, 1.71, 7.31], [8.8, 0.71, 10.46], [0.45, 9.92, 9.65], [0.24, 3.54, 4.16]]}}, "density": {"method": "The volume that VASP's r²SCAN+rVV10 gave after the learned potential's quench.", "known_error": "It was 4% from the measured density (root mean square) in 45 oxide glasses and dense films.", "g_per_cm3": 7.94}, "thermal_conductivity": {"method": "Calculated by the harmonic theory of Allen and Feldman, in r²SCAN+rVV10 without spin, by our plane-wave PAW DFT code. That relaxed the cell's atoms again at its volume, to 0.003 eV/Å, and found its force constants by perturbation theory, at 500 eV and Γ. They were interpolated to 4×4×4 wavevectors, with the long-ranged forces of the Born charges. A mode's diffusivity sums its couplings to the others by the heat flux, and we gave that sum's delta function a Gaussian's standard deviation of 1.2 meV, which is four spacings of the lower half of the modes. The modes have Bose–Einstein statistics, and the structure is frozen at every temperature. Anharmonicity, the long free paths of sound waves, any electrons' heat and a film's interfaces are left out.", "known_error": "It usually reads low, and it failed its check on films. For about 55 bulk oxide glasses at room temperature, it gave a median 0.8 of the measured value, and 0.65 to 1.1 for eight in ten. About a quarter of those were measured as diffusivities, which we multiplied by our own heat capacities. For 19 oxide and nitride films the median was 0.8 too, but that range was 0.5 to 1.6, and it predicted the changes between one laboratory's films no better than assuming none. In–Zn and In–Ga–Zn oxides read 0.45 to 0.75, and no oxide of Hf or Zr could be checked. Other temperatures are nearly unchecked, and the cold values can be much lower still, as Si₃N₄'s was at 100 K.", "at_300_k_w_per_m_k": 0.807, "along_x_y_and_z_at_300_k_w_per_m_k": [0.777, 0.86, 0.785], "by_temperature_w_per_m_k": {"100 K": 0.388, "150 K": 0.538, "200 K": 0.655, "250 K": 0.743, "300 K": 0.807, "400 K": 0.89, "500 K": 0.937, "600 K": 0.966}}, "dielectric_response": {"method": "Perturbation theory in r²SCAN+rVV10 by our DFT code, on a shifted 2×2×2 mesh, with the ions' part from the harmonic modes at Γ. One soft mode can dominate that part in a cell.", "known_error": "These weren't themselves checked against measurements. In 356 oxide cells both constants were a median 2% above those of a method in VASP, whose static constant erred by about 25% against measured oxides. That one was 1.6 to 1.8 times too high for five of nine films with much La or Zr, and only 0.4 to 0.6 of the four highest measured constants, those of Nb₂O₅, SrTa₂O₆, LaLuO₃ and a bismuth borate.", "electronic_dielectric_constant": 3.94, "static_dielectric_constant": 15.7, "mean_born_charges_e": {"Al": 2.93, "Hf": 4.86, "O": -2.32}}, "run_times": ["r²SCAN+rVV10 relaxation, perturbation theory with a field and Allen–Feldman sums in our DFT code (103 atoms): 875 s on 16 vCPUs (AMD EPYC)."]}